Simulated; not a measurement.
{"fragment": "Hf(CH3)", "formula": "HfCH3", "face": "HfN(100)", "about": "Part of a network of reactions for the thermal atomic layer deposition of HfN on itself. The slab was cut from the crystal at rev-vdW-DF2's lattice (a = 4.529 Å), and is 6.9 Å thick, with its lowest 50% of atoms held and Hf and N outermost. In rev-vdW-DF2 it had the lowest surface energy of 6 endings with the film's own formula, of 6 low-index faces that aren't polar, each in its smallest cell. In rev-vdW-DF2's tests of this slab with Cl, CO and an adatom, a finer k-mesh than the energies' moved an energy of adsorption by up to 0.02 eV (1.1%), a wider cell (where the site was the same) by 0.01 eV (0.6%), and more held layers by 0.07 eV (3.0%), where the percentages are of those energies' mean size. Its low work function can bring the program's warning of density in the vacuum, but 7.5 Å more vacuum moved the energies of NH₃, NH₂ and Br by at most 0.001 eV (0.1% of their binding). Vibrations are taken on a rigid slab, so by the reduced mass the stretch of a bond to one of its N, other than H's, can be a quarter or more too low.", "method": "Plane-wave PAW DFT. rev-vdW-DF2 made the structures and vibrations, from starts that learned potentials proposed, and r²SCAN+rVV10, optB88-vdW and RPBE are single points on those structures. optB88-vdW is close kin to rev-vdW-DF2, so their agreement shows little, and RPBE has no dispersion, so it binds large fragments too weakly. A star marks what is adsorbed. Each fragment is alone in its cell on a clean face, where a film that grows is crowded and rough. Energies are electronic, with no zero-point energy unless they say so. The slab is Hf40N40, with its lowest 40 atoms held, in a cell of 1.03 nm² by 25 Å, with a dipole correction. Its k-mesh is 2×2 shifted for structures and 3×3 for energies, which are extrapolated from a Gaussian smearing of 0.2 eV. Each energy had a search for lower electronic states. rev-vdW-DF2's also tested for a magnet, and the other methods have spin only where it found one. Free molecules and solids were relaxed in rev-vdW-DF2 too, in cells and meshes of their own, and each method has one cutoff for them and the slab. Atoms count as bonded within 1.22 times the sum of their covalent radii plus 0.1 Å, and hollows of different stacking aren't told apart. Wavenumbers are with the slab held still, so by the reduced mass the stretch of a bond to one of its atoms is too low, by up to about half where that atom is much the lighter.", "search": "The learned potential PET-MAD relaxed 40 starts, which were made by docking it at random sites. It then tried 16 changes to the lowest. Another learned potential relaxed 96 more starts. DFT relaxed 5 of the proposed structures.", "known_errors": ["Against 9 binding energies of H, O and small molecules on Ru, Rh and Ir, derived from measurements, the mean absolute error was 0.33 eV (29% of the mean size) in rev-vdW-DF2, 0.49 (43%) in r²SCAN+rVV10, 0.33 (29%) in optB88-vdW and 0.29 (25%) in RPBE. In rev-vdW-DF2, all of them were too strong. RPBE's error is mostly that of NH₃ and two alkanes, which it binds too weakly or not at all. In rev-vdW-DF2, 7 differences between them of over 0.2 eV (0.61 on average) were 25% off, and 100% had the right sign. So rev-vdW-DF2 missed our pass mark (0.2 eV and 25%, with differences under 50% off and 85% right in sign). Trends between faces are barely tested. No measured case had a halogen, a precursor or a large ligand, or was on Mo or a compound.", "In all 26 whole reactions that were checked against tabulated enthalpies (of metal halides, carbonyls and RuO₄), all four methods put the way from the gaseous precursor to the film too far uphill, by a mean 1.6 to 1.9 eV a molecule (47% to 57% of the mean size). Their spread doesn't show this error, and how it's shared among the steps is unknown.", "A random 75 early fragments were searched again, about three times as hard and from another seed. In rev-vdW-DF2 that found a state over 0.1 eV lower (3% of a mean formation energy) in 6 of them, by at most 0.8 eV. The larger ones among them had had about 50 to 65 starts on PET-MAD, where later ones have 112."], "formation_energy_eV": {"reaction": "Hf(solid) + CH4(g) → Hf(CH3)* + 0.5 H2(g)", "rev-vdW-DF2": 1.59, "r²SCAN+rVV10": 1.44, "optB88-vdW": 1.45, "RPBE": 2.15, "range": "0.71 eV, 43% of their mean size (0.15 eV without RPBE)", "signs": "agree"}, "in_rev-vdW-DF2": {"bonded": "Hf to 4 Hf and 1 N; C to 1 Hf", "bonds_to_the_slab_Å": {"Hf1–N(s)": [2.08], "Hf1–Hf(s)": [3.07, 3.09, 3.09, 3.11], "C2–Hf(s)": [2.52]}, "own_bonds_Å": {"Hf1–C2": 2.22, "C2–H3": 1.12, "C2–H4": 1.12, "C2–H5": 1.11}, "bader_charge_e": 0.01, "bader_charges_e": {"Hf1": 0.66, "C2": -0.62, "H3": -0.03, "H4": -0.03, "H5": 0.02}, "work_function_eV": {"clean": 2.87, "with_it": 2.94}, "d_band_centre_of_the_bonded_atoms_when_clean_eV": 1.44, "moment_of_the_cell_μB": 0.49, "largest_move_of_a_slab_atom_Å": 0.11, "wavenumbers_cm-1": "67 80 121 148 246 300 339 444 494 1118 1355 1363 2732 2798 2932", "poses_and_their_eV_above_it_on_the_structures_mesh": [["Hf to 4 Hf and 1 N; C to 1 Hf", 0.0], ["Hf to 4 Hf and 1 N", 0.45]], "structure_Å": "Hf1 0.00 0.00 2.02; C2 -1.94 0.97 2.48; H3 -1.34 1.69 3.10; H4 -2.16 0.06 3.11; H5 -2.92 1.46 2.32; Hf(s) 2.08 -1.04 -0.05; Hf(s) -1.02 -2.07 -0.04; Hf(s) 1.05 2.06 -0.04; Hf(s) -2.05 1.03 -0.03; N(s) 0.01 0.00 -0.06"}, "run_times": ["a search for a fragment's poses with the learned potential PET-MAD (85 atoms): 114 s on 16 vCPUs (AMD EPYC).", "relaxations with a learned potential, and not DFT (85 atoms): 14 s on one shared H100.", "rev-vdW-DF2 relaxation of a slab, 6 runs (80 to 85 atoms): 41 to 1,084 s each on 16 vCPUs (AMD EPYC, Intel Xeon).", "rev-vdW-DF2 single point on a slab, with a search for lower electronic states, 3 runs (80 to 85 atoms): 50 to 641 s each on 16 vCPUs (AMD EPYC, Intel Xeon).", "r²SCAN+rVV10 single point on a slab, with a search for lower electronic states, 2 runs (80 to 85 atoms): 185 to 2,104 s each on 16 vCPUs (AMD EPYC, Intel Xeon).", "optB88-vdW single point on a slab, with a search for lower electronic states, 2 runs (80 to 85 atoms): 68 to 525 s each on 16 vCPUs (AMD EPYC).", "RPBE single point on a slab, with a search for lower electronic states, 2 runs (80 to 85 atoms): 60 to 362 s each on 16 vCPUs (AMD EPYC).", "rev-vdW-DF2 force constants of an adsorbate by finite differences in the DFT code (85 atoms): 972 s on 16 vCPUs (AMD EPYC)."]}